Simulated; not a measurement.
{"series": "Pd adatoms on free-standing monolayers", "what_changes": "the monolayer", "about": "These values are gathered from the members' own records, and the series may have further members that aren't given here. A pair of members is compared in the methods that have both. The methods disagree on it if two put it in opposite orders, each by more than any stated margin, and it's otherwise too close to tell if one is within that margin. Signs are counted likewise. A percentage is null where the mean size is within the margin. Agreement between methods doesn't show that they're right.", "quantities": [{"quantity": "barrier for hopping, in the easiest direction, in eV", "methods_and_checks": ["Plane-wave PAW in the DFT code. Sites and paths were searched on a learned potential that was corrected to each member's first method, and were converged in every semilocal one, while any hybrid's values are single points. A barrier for hopping is the highest saddle on the lowest route that was found from the adatom's lowest site to a copy of it, less that site's energy. On flat faces, mostly of metals, r²SCAN+rVV10's barriers have a median error of 26% against 87 measurements, which misses our mark of 20%. Only 9 of them weren't on metals."], "members": [{"member": "graphene", "r²SCAN+rVV10": 0.036, "rev-vdW-DF2": 0.036, "PBEsol": 0.043}, {"member": "monolayer 1T-HfSe₂", "r²SCAN+rVV10": 0.717, "rev-vdW-DF2": 0.72, "PBEsol": 0.877, "HSE06": 0.651}, {"member": "monolayer 1T-HfS₂", "r²SCAN+rVV10": 0.66, "rev-vdW-DF2": 0.656, "PBEsol": 0.83, "HSE06": 0.591}, {"member": "monolayer 1T-PtSe₂", "r²SCAN+rVV10": 0.194, "rev-vdW-DF2": 0.188, "PBEsol": 0.255, "HSE06": 0.141}, {"member": "monolayer 1T-PtS₂", "r²SCAN+rVV10": 0.055, "rev-vdW-DF2": 0.066, "PBEsol": 0.108, "HSE06": 0.016}, {"member": "monolayer 1T-SnS₂", "r²SCAN+rVV10": 0.946, "rev-vdW-DF2": 0.912, "PBEsol": 0.927, "HSE06": 0.906}, {"member": "monolayer 1T-ZrS₂", "r²SCAN+rVV10": 0.764, "rev-vdW-DF2": 0.764, "PBEsol": 0.933, "HSE06": 0.69}, {"member": "monolayer MoSe₂", "r²SCAN+rVV10": 0.423, "rev-vdW-DF2": 0.365, "PBEsol": 0.489, "HSE06": 0.32}, {"member": "monolayer MoS₂", "r²SCAN+rVV10": 0.421, "rev-vdW-DF2": 0.387, "PBEsol": 0.502, "HSE06": 0.34}, {"member": "monolayer MoTe₂", "r²SCAN+rVV10": 0.509, "rev-vdW-DF2": 0.423, "PBEsol": 0.525, "HSE06": 0.396}, {"member": "monolayer WSe₂", "r²SCAN+rVV10": 0.345, "rev-vdW-DF2": 0.295, "PBEsol": 0.426, "HSE06": 0.229}, {"member": "monolayer h-BN", "r²SCAN+rVV10": 0.202, "rev-vdW-DF2": 0.203, "PBEsol": 0.23, "HSE06": 0.147}], "agreement": {"margin": 0.02, "all methods": {"on_each_member's_sign": {"agree": 11, "disagree": 0, "too_close_to_tell": 1}, "on_each_pair's_order": {"agree": 62, "disagree": 0, "too_close_to_tell": 4}}, "rev-vdW-DF2 against r²SCAN+rVV10": {"on_each_member's_sign": {"agree": 12, "disagree": 0}, "on_each_pair's_order": {"agree": 63, "disagree": 0, "too_close_to_tell": 3}, "mean_difference": -0.0214, "mean_absolute_difference_as_percent_of_the_mean_size": 5.4, "mean_absolute_difference_in_changes_between_members_as_percent_of_their_mean_size": 9.8}, "PBEsol against r²SCAN+rVV10": {"on_each_member's_sign": {"agree": 12, "disagree": 0}, "on_each_pair's_order": {"agree": 62, "disagree": 0, "too_close_to_tell": 4}, "mean_difference": 0.0728, "mean_absolute_difference_as_percent_of_the_mean_size": 17.3, "mean_absolute_difference_in_changes_between_members_as_percent_of_their_mean_size": 21.5}, "HSE06 against r²SCAN+rVV10": {"on_each_member's_sign": {"agree": 10, "disagree": 0, "too_close_to_tell": 1}, "on_each_pair's_order": {"agree": 53, "disagree": 0, "too_close_to_tell": 2}, "mean_difference": -0.0735, "mean_absolute_difference_as_percent_of_the_mean_size": 15.5, "mean_absolute_difference_in_changes_between_members_as_percent_of_their_mean_size": 9.9}}}, {"quantity": "adsorption energy, in eV", "methods_and_checks": ["Plane-wave PAW in the DFT code. Sites and paths were searched on a learned potential that was corrected to each member's first method, and were converged in every semilocal one, while any hybrid's values are single points. An adsorption energy is from the clean slab and the free atom, and is negative where the atom binds. Against 26 measured adsorption energies of metal atoms, nearly all on metals, r²SCAN+rVV10's median error is 26% (0.53 eV; always guessing the measured median gives 15%), and it binds too strongly in 21. That misses our mark of 10%."], "members": [{"member": "graphene", "r²SCAN+rVV10": -1.513, "rev-vdW-DF2": -1.32, "PBEsol": -1.537}, {"member": "monolayer 1T-HfSe₂", "r²SCAN+rVV10": -3.616, "rev-vdW-DF2": -3.346, "PBEsol": -3.962, "HSE06+D3(BJ)": -3.271}, {"member": "monolayer 1T-HfS₂", "r²SCAN+rVV10": -3.675, "rev-vdW-DF2": -3.402, "PBEsol": -4.042, "HSE06+D3(BJ)": -3.276}, {"member": "monolayer 1T-PtSe₂", "r²SCAN+rVV10": -2.713, "rev-vdW-DF2": -2.457, "PBEsol": -2.842, "HSE06+D3(BJ)": -2.311}, {"member": "monolayer 1T-PtS₂", "r²SCAN+rVV10": -2.712, "rev-vdW-DF2": -2.448, "PBEsol": -2.828, "HSE06+D3(BJ)": -2.223}, {"member": "monolayer 1T-SnS₂", "r²SCAN+rVV10": -3.589, "rev-vdW-DF2": -3.413, "PBEsol": -3.879, "HSE06+D3(BJ)": -3.112}, {"member": "monolayer 1T-ZrS₂", "r²SCAN+rVV10": -3.948, "rev-vdW-DF2": -3.668, "PBEsol": -4.313, "HSE06+D3(BJ)": -3.537}, {"member": "monolayer MoSe₂", "r²SCAN+rVV10": -2.479, "rev-vdW-DF2": -2.169, "PBEsol": -2.589, "HSE06+D3(BJ)": -2.215}, {"member": "monolayer MoS₂", "r²SCAN+rVV10": -2.643, "rev-vdW-DF2": -2.337, "PBEsol": -2.782, "HSE06+D3(BJ)": -2.274}, {"member": "monolayer MoTe₂", "r²SCAN+rVV10": -2.867, "rev-vdW-DF2": -2.521, "PBEsol": -2.951, "HSE06+D3(BJ)": -2.656}, {"member": "monolayer WSe₂", "r²SCAN+rVV10": -2.251, "rev-vdW-DF2": -1.966, "PBEsol": -2.389, "HSE06+D3(BJ)": -2.032}, {"member": "monolayer h-BN", "r²SCAN+rVV10": -1.292, "rev-vdW-DF2": -1.129, "PBEsol": -1.358, "HSE06+D3(BJ)": -0.973}], "agreement": {"margin": 0.02, "all methods": {"on_each_member's_sign": {"agree": 12, "disagree": 0}, "on_each_pair's_order": {"agree": 60, "disagree": 2, "too_close_to_tell": 4}}, "rev-vdW-DF2 against r²SCAN+rVV10": {"on_each_member's_sign": {"agree": 12, "disagree": 0}, "on_each_pair's_order": {"agree": 63, "disagree": 1, "too_close_to_tell": 2}, "mean_difference": 0.26, "mean_absolute_difference_as_percent_of_the_mean_size": 9.4, "mean_absolute_difference_in_changes_between_members_as_percent_of_their_mean_size": 6.5}, "PBEsol against r²SCAN+rVV10": {"on_each_member's_sign": {"agree": 12, "disagree": 0}, "on_each_pair's_order": {"agree": 65, "disagree": 0, "too_close_to_tell": 1}, "mean_difference": -0.181, "mean_absolute_difference_as_percent_of_the_mean_size": 6.5, "mean_absolute_difference_in_changes_between_members_as_percent_of_their_mean_size": 14.4}, "HSE06+D3(BJ) against r²SCAN+rVV10": {"on_each_member's_sign": {"agree": 11, "disagree": 0}, "on_each_pair's_order": {"agree": 51, "disagree": 1, "too_close_to_tell": 3}, "mean_difference": 0.355, "mean_absolute_difference_as_percent_of_the_mean_size": 12.3, "mean_absolute_difference_in_changes_between_members_as_percent_of_their_mean_size": 12.6}}}]}